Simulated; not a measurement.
{"series": "Interstitial H, in a stack of amorphous HfO₂ between TaN(001) electrodes with 4.8 more O per nm², by its depth", "what_changes": "its depth", "about": "These values are gathered from the members' own records, and the series may have further members that aren't given here. A pair of members is compared in the methods that have both. The methods disagree on it if two put it in opposite orders, each by more than any stated margin, and it's otherwise too close to tell if one is within that margin. Signs are counted likewise. A percentage is null where the mean size is within the margin. Agreement between methods doesn't show that they're right.", "quantities": [{"quantity": "the formation energy at the electrode's Fermi level, with atoms from their elements, in eV"}, {"quantity": "the shift of the electron barrier at the nearer interface, in eV", "methods_and_checks": ["Plane-wave PAW DFT, with waves that fade out about a cutoff of 510 eV and end at 561, a shifted 2×2×1 k-mesh and 0.2 eV of Gaussian smearing, extrapolated to none. The meta-GGA r²SCAN relaxed all the atoms, and so did the screened hybrid HSE06 for a defect that was put over 3.5 Å into the oxide. The other values, with the meta-GGA LAK's and the GGA PBEsol's, are single points on r²SCAN's structures. Each functional's last run had a search for lower electronic states, and a free spin unless a note says otherwise. A hybrid gives the oxide the widest gap of these, and is the least suited to the metal. Against 10 measured barriers for electrons, in stacks with stoichiometric interfaces, HSE06 was 1.34 eV off on average (42% of their size), mostly too low. That failed our check, as it did no better between like cases than predicting no change. Against 8 measured barriers for electrons, in stacks with oxidised interfaces, HSE06 was 0.80 eV off on average (25% of their size), mostly too low. That failed our check, as it did no better between like cases than predicting no change. A defect's shift of the barrier had the measured sign in 9 of 9 cases in HSE06, as a median over sites, though 7 of those medians were under 0.1 eV. No formation energy or size of a shift was checked. The members also differ in their sites' own bonding. The cell is neutral, so any charge on the defect comes from the electrodes, whose Fermi level sets it. Every value is for this cell's 8.0 × 10¹³ defects per cm², with no correction to a lone defect. Inside the oxide that density favours smaller charges, lowers a positive defect's levels and raises a negative one's. No value has vibrations or temperature. "], "members": [{"member": "3.2 Å inside the electrode from interface 1", "note": "In r²SCAN the bonding also changed over 5 Å from the defect (Hf223–O302), which is particular to this model, and the bands' shifts include that dipole. ", "HSE06": 0.04, "LAK": 0.03, "r²SCAN": 0.03, "PBEsol": 0.03}, {"member": "1.8 Å from the electrode's outer plane at interface 1", "HSE06": 0.07, "LAK": 0.06, "r²SCAN": 0.06, "PBEsol": 0.07}], "agreement": {"margin": 0.02, "all methods": {"on_each_member's_sign": {"agree": 2, "disagree": 0}, "on_each_pair's_order": {"agree": 1, "disagree": 0}}, "LAK against HSE06": {"on_each_member's_sign": {"agree": 2, "disagree": 0}, "on_each_pair's_order": {"agree": 1, "disagree": 0}, "mean_difference": -0.01, "mean_absolute_difference_as_percent_of_the_mean_size": 18.2, "mean_absolute_difference_in_changes_between_members_as_percent_of_their_mean_size": 0.0}, "r²SCAN against HSE06": {"on_each_member's_sign": {"agree": 2, "disagree": 0}, "on_each_pair's_order": {"agree": 1, "disagree": 0}, "mean_difference": -0.01, "mean_absolute_difference_as_percent_of_the_mean_size": 18.2, "mean_absolute_difference_in_changes_between_members_as_percent_of_their_mean_size": 0.0}, "PBEsol against HSE06": {"on_each_member's_sign": {"agree": 2, "disagree": 0}, "on_each_pair's_order": {"agree": 1, "disagree": 0}, "mean_difference": -0.005, "mean_absolute_difference_as_percent_of_the_mean_size": 9.1, "mean_absolute_difference_in_changes_between_members_as_percent_of_their_mean_size": 33.3}}}]}